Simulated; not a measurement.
{"formula": "KNb(PO4)2", "space_group": "C2/c", "property": "lattice thermal conductivity", "of": {"temperature_K": 600}, "method": {"name": "the phonons' Boltzmann equation with three-phonon, four-phonon and isotope scattering, and wave-like tunnelling between branches, on forces from r²SCAN", "program": "The DFT code, phono3py 4.13 and FourPhonon 1.3, with our own scripts for the force constants", "known_error": "In our tests near 300 K, some in PBEsol, crystals that were too anharmonic for this method or had imaginary modes came out at 0.3 to 4 times the measured value."}, "notes": ["The crystal is taken as perfectly ordered, and any mixing of its elements on one kind of site, as in a solid solution, would usually lower the conductivity, and greatly if their masses differ widely.", "An element's sites are numbered in the order in which the structure lists them.", "Wavevectors q are in the reciprocal axes of the conventional cell.", "The remaining notes are on the crystal's structure and ground state.", "In a wide-gap oxide of Ti, V, Nb, Ta, Mo or W, the gap in r²SCAN is typically 0 to 15% below the measured edge of absorption, by our tests."], "caution": "Some of these results are doubtful; see the notes after them.", "structure": {"cell": {"a": 8.884, "b": 9.235, "c": 9.027, "beta": 112.51}, "sites": [["K", "4e", 0, 0.2411, 0.25], ["Nb", "4e", 0, 0.656, 0.25], ["P", "8f", 0.2397, 0.4341, 0.1294], ["O", "8f", 0.1032, 0.355, 0.9873], ["O", "8f", 0.1483, 0.4957, 0.7292], ["O", "8f", 0.1602, 0.1929, 0.7617], ["O", "8f", 0.165, 0.0375, 0.4227]], "relaxed_in": "r²SCAN", "starting_structure": "a calculated one from the Materials Cloud three-dimensional crystals database, as copied in the data set Massive Atomic Diversity"}, "values": {"conductivity_W_per_m_K": null}, "ground_state": {"method": "r²SCAN", "program": "dft", "energy_above_hull_meV_per_atom": 41, "magnetic_order": "none"}, "notes_on_the_results": {"notes": ["The conductivity isn't settled, since the calculation gives its phonons a mean width of 17.2% of their frequencies, counting none as over 100%, which is too wide for the method, whose limit is 8%. That width may be the method's error, since the crystal has stiff bonds, with phonons up to 1292 cm⁻¹, and where such bonds swing, as in a molecular ion, this method can overstate four-phonon scattering. Without four-phonon scattering, whose calculated rates are unsure once they are so high, the mean width would be 6.2%. The fitted force constants give no imaginary phonon.", "The solution itself came to 1.11 W/(m K), as a mean over directions. That and the figures below may be far off, and count as no values. In our tests, crystals that were too anharmonic mostly came out at 0.4 to 0.9 times their measured conductivities, but CuI at 4 times. The force constants were fitted to the forces in 70 randomly displaced supercells, with Born charges found by perturbation theory with r²SCAN.", "By direction, the solution came to 1.16 W/(m K) along a, 1.14 along b and 0.97 along c, and its principal values are 0.97, 1.14 and 1.22. The lowest lies 6° from c.", "The heat capacity is 2.53 MJ/(m³ K). In displacements as large as classical thermal motion's, the cubic forces are 19% of the harmonic ones. The strongest bonds set that figure, which says little of a loosely held atom. Over all the modes, most of which carry little heat, the phonons' widths are on average 17.2% of their frequencies, and would be 6.2% without four-phonon scattering. Four-phonon collisions make 41% of the scattering of those that carry the heat.", "Half of the heat is carried by phonons below 194 cm⁻¹, and nine tenths below 556, in a spectrum that reaches 1292 and whose widest gap runs from 637 to 844. Half is carried by free paths of over 0.43 nm, in modes that hold 8.6% of the heat capacity. Half is carried by phonons that are faster than 1.8 km/s, and half by those that live longer than 0.28 ps. These medians follow whichever modes still carry the heat, so more scattering can raise them.", "By frequency, in steps of 100 cm⁻¹ from zero, the shares of the heat are 29, 22, 13, 17, 7, 6 and 2%, with 4% above 700. By branch, counted from the lowest at each wavevector, the first 6 carry 6, 11, 3, 1, 3 and 3%, and the other 66 together 72%.", "These are the 8 modes with the largest shares of the heat on this mesh of 250 wavevectors, each with its number of equivalent wavevectors, its frequency, speed and lifetime, and their joint share: branch 2 at q = (1/5, 0, −1/5), ×2, 33 cm⁻¹, 3.8 km/s, 2.5 ps, 2.5%; branch 2 at q = (0, 0, 1/5), ×2, 23 cm⁻¹, 2.6 km/s, 4.5 ps, 2.1%; branch 3 at q = (0, 0, 1/5), ×2, 43 cm⁻¹, 5.3 km/s, 0.59 ps, 1.1%; branch 2 at q = (0, 1/5, 1/5), ×4, 38 cm⁻¹, 3.6 km/s, 0.68 ps, 1.0%; branch 2 at q = (0, 1/5, 0), ×2, 27 cm⁻¹, 3.0 km/s, 1.7 ps, 1.0%; branch 2 at q = (1/5, 1/5, −1/5), ×4, 32 cm⁻¹, 2.7 km/s, 1.0 ps, 0.8%; branch 2 at q = (1/5, 0, 0), ×2, 30 cm⁻¹, 3.3 km/s, 1.1 ps, 0.8%; branch 1 at q = (1/5, 0, −2/5), ×2, 39 cm⁻¹, 4.1 km/s, 0.82 ps, 0.7%. The modes nearest Γ also stand for the longer waves that the mesh misses, so their shares, and those of the lowest frequencies, depend on the mesh. The four-phonon rates are sampled at random, so the lifetime and share of a mode that is scattered mostly that way can be far off.", "It would be 30% higher without four-phonon scattering, the same with one isotope of each element, and the same by relaxation times. Tunnelling between modes gives 77% of it, or 0.85 W/(m K), which is left out of the shares of the heat above. In grains of 100 nm, whose walls scatter every phonon, it is 1.11 W/(m K), or 100% as much. That includes 0.85 W/(m K) of tunnelling, which was calculated again with the walls' scattering added to the modes' widths. Of the heat in those grains, tunnelling aside, half is carried below 197 cm⁻¹ and nine tenths below 557, and the lowest three branches carry 20%. With tunnelling, the conductivity within such a grain is 1.16 W/(m K) along a, 1.14 along b and 0.97 along c. Tunnelling isn't calculated again for the mean values without four-phonon scattering and with one isotope of each element, but is held at 0.85 W/(m K).", "By the fitted force constants, the lowest optical mode at Γ is 55 cm⁻¹, with 47% of its kinetic energy on O (28% on O4 and 10% on O3) and 45% on K; and the lowest mode of the waves that double the cell, at q = (1/2, 1/2, 1/2), is 11 cm⁻¹, with 48% of its kinetic energy on O (25% on O4), 36% on K and 13% on P. Under 40 cm⁻¹ the fit can be off by tens of cm⁻¹, and can hide a weak instability. A mode can be low because its atoms are heavy, so these shares needn't show which atom is held most loosely.", "At 600 K its phonons are strongly damped. Heat then also shifts their frequencies, which is left out, and can change the value by a third or more. The widths and the four-phonon share may be too high, and the conductivity too low, since the crystal has stiff bonds, with phonons up to 1292 cm⁻¹, and where such bonds swing, as in a molecular ion, this method can overstate four-phonon scattering.", "A separate calculation of its harmonic spectrum, by frozen waves, found no imaginary mode at its own wavevectors.", "The remaining notes are on the crystal's structure and ground state.", "The crystal lies 41 meV per atom above another structure of this formula, one from OQMD in space group C2/m.", "Another structure of this formula, a measured one (COD 1530297) in space group P2_1/c, lies 33 meV per atom below the crystal."]}, "run_times": {"this_property": ["Drawing of randomly displaced supercells: 4 s on 4 vCPUs (AMD EPYC).", "r²SCAN single point, 74 runs: from 6 s (72 atoms, 4 k-points) to 31 s (120 atoms, 4 k-points) on 16 vCPUs (AMD EPYC), summing to 16 min.", "r²SCAN DFPT permittivity and Born charges with their ground state (24 atoms, 32 k-points, further k-points of its own for the field's response): 14 s on 16 vCPUs (AMD EPYC).", "phono3py and FourPhonon, phonon Boltzmann transport with three-phonon scattering and randomly sampled four-phonon processes, after a fit of force constants to given forces (24 atoms, 250 three-phonon q-points): 6.3 min on 16 vCPUs (AMD EPYC).", "Together these used 5.9 vCPU-hours."]}}